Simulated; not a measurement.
{"formula": "Ge3TeSe2", "space_group": "P3m1", "property": "point defect", "of": {"defect": "interstitial H"}, "method": {"name": "DD-RSH-CAM supercell at one k-point, with the atoms held where r²SCAN+rVV10 left them after a search in PBEsol, and corrected for its size", "program": "VASP 6.6.1, with our DFT code for the band gap and the permittivities, and pydefect 0.10.1 for the correction", "known_error": "Hydrogen's levels were 0.13 eV from measured ones on average in eight semiconductors."}, "notes": ["Charges from +1 to −1 were calculated, in a supercell of 54 atoms whose images lie 12.0 Å apart. There, at one mean-value k-point, away from Γ, VASP relaxed 14 defect structures with PBEsol, and then, with r²SCAN+rVV10, the best at each charge that the defect held. A relaxation stops, often at its first step in the second functional, once it is predicted to gain under 4 meV more in the first or 8 meV in the second, and that gain is counted. One that runs out of steps may have up to 50 meV left. The size correction (after Kumagai and Oba) uses a static permittivity of 35 to 99 by axis.", "Only its likeliest places were calculated, so a lower one may have been missed. Only the nearest neighbours are listed, so longer bonds may be left out.", "The remaining notes are on the crystal's structure and ground state.", "Without spin–orbit coupling, a narrow gap in r²SCAN+rVV10 of a compound of Sb, Te, Hg or Tl can be too wide as well as too narrow.", "With spin–orbit coupling a gap in r²SCAN+rVV10 is usually too narrow, so it needn't be nearer the real one than the gap without."], "values": {"host_band_gap_eV": 0.55, "stable_charges": [1, -1], "transition_levels": [{"charges": "+1/-1", "above_valence_band_eV": 0.43, "below_conduction_band_eV": 0.12}]}, "structure": {"cell": {"a": 4.007, "c": 10.456}, "sites": [["Ge", "1a", 0, 0, 0], ["Ge", "1b", "1/3", "2/3", 0.323], ["Ge", "1c", "2/3", "1/3", 0.6801], ["Te", "1a", 0, 0, 0.4702], ["Se", "1b", "1/3", "2/3", 0.8038], ["Se", "1c", "2/3", "1/3", 0.1246]], "relaxed_in": "r²SCAN+rVV10", "starting_structure": "a calculated one from the Open Quantum Materials Database"}, "ground_state": {"method": "r²SCAN+rVV10", "program": "our DFT code", "energy_above_hull_meV_per_atom": 55, "magnetic_order": "none"}, "notes_on_the_results": {"notes": ["VASP then ran DD-RSH-CAM on three of the defect's structures and on the perfect cell, with the atoms held. Those are the states that were stable in r²SCAN or might become so, and the hybrid hasn't tested any other charge. The valence-band top is the perfect cell's highest level, moved by r²SCAN's step from its k-point to the true top, and the gap of 0.6 eV is DD-RSH-CAM's by our DFT code. These values leave out spin–orbit coupling, which narrows the ground state's gap by 0.12 eV. DD-RSH-CAM's share of exact exchange falls from 100% at short range to 3% at long range, which is the inverse of the crystal's electronic permittivity, and is half way between at 0.4 Å.", "As the Fermi level rises through the gap, the defect's charge goes from +1 to −1. (+1/−1) lies 0.43 eV above the valence-band top and 0.12 eV below the conduction-band bottom. It takes more than one electron at once (negative U), and there the charge 0 lies 0.12 eV higher by a hydrogen-like estimate.", "Counting from the valence-band top, the study from r²SCAN+rVV10's energies, in HSE06's gap of 0.7 eV, has (+1/−1) at 0.38 eV. That puts (+1/−1) 0.31 eV below HSE06's conduction-band bottom.", "At a charge of +1, it has 1 Ge at 1.56 Å. At a charge of −1, it has 1 Ge at 1.63 Å."]}, "run_times": {"this_property": ["Our DFT code, r²SCAN DFPT permittivity and Born charges with their ground state (6 atoms, 243 k-points, 1,125-point k-mesh for the density and further k-points of its own for the field's response): 4.5 min on 4 vCPUs (AMD EPYC).", "Our DFT code, RPA@r²SCAN dielectric matrix at one q-point with its ground state (6 atoms, 4 k-points, 1,305 empty bands, 150 eV screening cutoff): 11 s on 16 vCPUs (AMD EPYC).", "Our DFT code, DD-RSH-CAM single point (6 atoms, 144 k-points): 50 s on 16 vCPUs (AMD EPYC).", "Our DFT code, DD-RSH-CAM's screened stand-in single point with band energies, 2 runs (6 atoms, 144 k-points): 65 s (bands at 1 k-point) and 1.9 min (bands at 5 k-points) on 16 vCPUs (AMD EPYC).", "Our DFT code, r²SCAN single point, 2 runs (6 atoms): 5 s (72 k-points) and 8 s (243 k-points) on 4 vCPUs.", "Our DFT code, r²SCAN single point with band energies (6 atoms, 192 k-points, bands at 124 k-points): 11 s on 16 vCPUs (Intel Xeon).", "Our DFT code, r²SCAN single point with band energies, 2 runs (6 atoms, 192 k-points): 6 s (bands at 15 k-points) and 14 s (bands at 39 k-points) on 4 vCPUs.", "Our DFT code, HSE06 single point with band energies, 2 runs (6 atoms, 144 k-points): 58 s (bands at 1 k-point) and 1.9 min (bands at 5 k-points) on 16 vCPUs.", "Our DFT code, r²SCAN single point with band energies (6 atoms, 144 k-points, bands at 4 k-points): 9 s on 4 vCPUs (Intel Xeon Platinum 8488C).", "Our DFT code, r²SCAN DFPT Γ-point phonons, permittivity and Born charges with their ground state (6 atoms, 243 k-points, 1,125-point k-mesh for the density and further k-points of its own for the field's response): 12 min on 4 vCPUs (Intel Xeon Platinum 8488C).", "pydefect, finite-size charge corrections, 16 runs: 2 to 3 s each on 4 vCPUs, summing to 39 s.", "Its runs, timed or not, include those on the perfect crystal, and the semilocal search for the defect's structures."]}}